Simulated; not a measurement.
{"material": "amorphous Al₆₁Mg₁₇B₁₄Si₈ oxide", "nominal_atomic_percent": {"Al": 24.85, "B": 5.7, "Mg": 6.92, "O": 59.27, "Si": 3.26}, "how_its_cells_were_made": "The learned potential PET-MAD-S 1.6 cooled 6 melts of about 98 atoms (starting temperature 3300 to 3700 K) at 92 to 100 K/ps, with its pressure corrected to DFT's, to 45% of their starting temperature, and then to 300 K in a few ps. VASP, in r²SCAN+rVV10 without spin, then relaxed each glass's atoms and volume at 0 K. Springs kept the hot anions from pairing. So fast a quench leaves more disorder than a real glass has, and the composition may really crystallise or unmix.", "cell": "Number 2 of 6. One cell's values scatter about the glass's.", "atoms_in_the_cell": {"Al": 25, "B": 5, "Mg": 7, "O": 58, "Si": 3}, "structure": {"method": "A learned potential's quench, last relaxed in r²SCAN+rVV10 by our DFT code.", "cubic_cell_side_angstrom": 10.409, "positions_angstrom": {"Al": [[9.92, 8.93, 0.06], [3.97, 2.55, 9.05], [5.17, 8.15, 6.88], [6.41, 4.43, 5.05], [10.3, 9.85, 7.65], [3.32, 1.47, 1.89], [6.49, 2.26, 6.51], [7.46, 9.88, 6.32], [4.29, 9.95, 9.18], [8.6, 2.03, 1.39], [5.33, 9.68, 1.79], [1.55, 6.46, 0.56], [1.75, 4.65, 8.55], [0.99, 7.01, 6.51], [4.84, 5.11, 7.77], [6.76, 4.41, 9.71], [2.49, 9.18, 1.02], [6.07, 2.08, 3.68], [2.18, 9.23, 5.71], [4.3, 0.62, 6.33], [8.11, 10.35, 3.26], [5.71, 1.68, 0.42], [9.11, 7.39, 1.76], [4.24, 6.93, 2.06], [3.66, 6.5, 5.04]], "B": [[0.26, 2.96, 9.62], [0.47, 0.39, 1.81], [8.41, 4.6, 1.71], [1.21, 1.32, 5.87], [0.67, 5.77, 2.99]], "Mg": [[9.2, 2.05, 5.43], [6.52, 7.73, 4.09], [1.07, 3.32, 1.75], [8.46, 0.91, 9.04], [1.45, 4.17, 5.33], [9.03, 5.57, 4.85], [6.34, 7.75, 9.97]], "O": [[5.18, 1.54, 2.19], [7.32, 4.32, 0.95], [8.26, 8.44, 0.55], [8.59, 5.84, 2.27], [2.78, 9.45, 9.79], [0.34, 5.01, 4.03], [9.56, 0.61, 2.1], [3.75, 1.93, 0.23], [5.28, 8.61, 8.53], [0.86, 9.42, 4.45], [5.37, 7.94, 1.25], [2.03, 6.08, 9.4], [4.54, 6.47, 6.61], [0.22, 0.89, 6.73], [0.86, 2.36, 5.09], [5.77, 5.76, 9.13], [1.41, 3.49, 10.11], [0.11, 3.45, 8.28], [6.53, 9.54, 3.06], [1.09, 8.67, 7.14], [10.21, 10.17, 9.36], [5.42, 3.83, 3.67], [8.2, 4.62, 8.74], [3.96, 9.25, 6.17], [10.4, 7.27, 0.42], [2.67, 7.49, 1.45], [9.33, 3.58, 1.96], [7.15, 5.91, 4.7], [8.92, 8.56, 3.27], [3.55, 10.06, 2.11], [3.99, 1.04, 8.1], [4.61, 7.2, 3.77], [0.74, 9.52, 1.36], [5.68, 2.99, 9.46], [5.79, 3.99, 6.71], [1.36, 5.37, 6.92], [1.42, 1.34, 1.84], [8.56, 9.7, 7.63], [6.21, 0.58, 6.97], [2.24, 7.42, 5.32], [9.27, 4.2, 6.18], [6.59, 8.43, 5.92], [0.39, 7.15, 2.99], [7.59, 1.63, 2.86], [2.95, 3.01, 2.75], [9.74, 2.22, 10.2], [8.15, 2.29, 7.49], [3.42, 4.0, 8.17], [7.44, 1.46, 0.22], [5.43, 10.33, 0.1], [4.11, 5.22, 1.91], [8.36, 0.23, 5.0], [3.2, 4.89, 4.51], [7.3, 2.87, 5.01], [5.06, 1.67, 5.14], [9.93, 7.28, 5.46], [2.43, 0.66, 5.84], [1.21, 5.27, 1.85]], "Si": [[10.29, 8.22, 4.15], [8.97, 3.73, 7.67], [3.91, 4.23, 3.15]]}}, "density": {"method": "The volume that VASP's r²SCAN+rVV10 gave after the learned potential's quench.", "known_error": "It was 4% from the measured density (root mean square) in 45 oxide glasses and dense films.", "g_per_cm3": 2.81}, "thermal_conductivity": {"method": "Calculated by the harmonic theory of Allen and Feldman, in r²SCAN+rVV10 without spin, by our plane-wave PAW DFT code. That relaxed the cell's atoms again at its volume, to 0.003 eV/Å, and found its force constants by perturbation theory, at 500 eV and Γ. They were interpolated to 4×4×4 wavevectors, with the long-ranged forces of the Born charges. A mode's diffusivity sums its couplings to the others by the heat flux, and we gave that sum's delta function a Gaussian's standard deviation of 1.5 meV, which is four spacings of the lower half of the modes. The modes have Bose–Einstein statistics, and the structure is frozen at every temperature. Anharmonicity, the long free paths of sound waves, any electrons' heat and a film's interfaces are left out.", "known_error": "It usually reads low, and it failed its check on films. For about 55 bulk oxide glasses at room temperature, it gave a median 0.8 of the measured value, and 0.65 to 1.1 for eight in ten. About a quarter of those were measured as diffusivities, which we multiplied by our own heat capacities. For 19 oxide and nitride films the median was 0.8 too, but that range was 0.5 to 1.6, and it predicted the changes between one laboratory's films no better than assuming none. In–Zn and In–Ga–Zn oxides read 0.45 to 0.75, and no oxide of Hf or Zr could be checked. Other temperatures are nearly unchecked, and the cold values can be much lower still, as Si₃N₄'s was at 100 K.", "at_300_k_w_per_m_k": 1.21, "along_x_y_and_z_at_300_k_w_per_m_k": [1.19, 1.33, 1.11], "by_temperature_w_per_m_k": {"100 K": 0.517, "150 K": 0.785, "200 K": 0.977, "250 K": 1.11, "300 K": 1.21, "400 K": 1.34, "500 K": 1.41, "600 K": 1.45}}, "dielectric_response": {"method": "Perturbation theory in r²SCAN+rVV10 by our DFT code, on a shifted 2×2×2 mesh, with the ions' part from the harmonic modes at Γ. One soft mode can dominate that part in a cell.", "known_error": "These weren't themselves checked against measurements. In 356 oxide cells both constants were a median 2% above those of a method in VASP, whose static constant erred by about 25% against measured oxides. That one was 1.6 to 1.8 times too high for five of nine films with much La or Zr, and only 0.4 to 0.6 of the four highest measured constants, those of Nb₂O₅, SrTa₂O₆, LaLuO₃ and a bismuth borate.", "electronic_dielectric_constant": 2.63, "static_dielectric_constant": 7.68, "mean_born_charges_e": {"Al": 2.66, "B": 2.08, "Mg": 2.09, "O": -1.74, "Si": 3.05}}, "run_times": ["r²SCAN+rVV10 relaxation, perturbation theory with a field and Allen–Feldman sums in our DFT code (98 atoms): 319 s on 16 vCPUs (AMD EPYC)."]}